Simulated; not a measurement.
{"formula": "CaMn2B6", "space_group": "Immm", "property": "magnetocrystalline anisotropy and orbital moments", "method": {"name": "r²SCAN with spin–orbit coupling, in the projected form, by second variation, summed by tetrahedra", "program": "dft", "known_error": "On 20 ferromagnetic metals in our tests, given their measured structures and orders, it had the measured easy direction for 16 and the anisotropy constant within a factor of two for 10, but another order can reverse its sign. r²SCAN has no unique form for spins that can tilt. On 60 random magnets with small cells, in the DFT code but with smearing, older PAW data and coarser k-meshes, the spin–orbit part in its multicollinear form, which we trust less, differed from the projected form's by a median of 21%, and had the other sign for 6. In the projected form, second variation came within 10% of self-consistent runs for 56 of the 58 of those that had both."}, "notes": ["The anisotropy is for 0 K, and includes the dipolar energy. We haven't tested the orbital moments against measurements.", "An element's sites are numbered as they come in the structure.", "The remaining notes are on the crystal's structure and ground state.", "r²SCAN can give a metal moments that are too large, or that the real one lacks, and can choose the wrong order."], "values": {"anisotropy_constant_MJ_per_m3": 0.11, "anisotropy_energy_meV_per_magnetic_atom": 0.029, "easy_axis": "b", "hard_axis": "a", "direction_is_clear_of_the_k_point_error": true, "orbital_moments_μB": {"spins along b": {"Mn": 0.01}, "spins along c": {"Mn": -0.003}}}, "structure": {"cell": {"a": 3.066, "b": 6.56, "c": 8.244}, "sites": [["Ca", "2a", 0, 0, 0], ["Mn", "4j", 0.5, 0, 0.3417], ["B", "4h", 0, 0.1368, 0.5], ["B", "8l", 0, 0.2327, 0.3024]], "relaxed_in": "r²SCAN", "starting_structure": "a calculated one from the Open Quantum Materials Database"}, "ground_state": {"method": "r²SCAN", "program": "dft", "energy_above_hull_meV_per_atom": 11, "magnetic_order": "antiferromagnetic"}, "notes_on_the_results": {"notes": ["In the calculated order, spins are parallel out to 3.07 Å, and opposed in all of the Mn–Mn pairs at 3.92 Å and in none at 4.03 Å. The real crystal's pattern can be another.", "Spin–orbit coupling is added to the collinear state by second variation. In r²SCAN the spin moments within atomic spheres are Mn ±2.09, B1 ±0.04 μB.", "The easiest direction is b. Spins along c cost 0.0294 meV per magnetic atom more, and along a, the hardest, 0.1218. The barrier between the first two is K = 0.114 MJ/m³, to within about 0.009 from the k-points and how they are summed.", "In meV per magnetic atom, the energy along c less that along b is made of +0.058 from spin–orbit coupling in second variation with smearing, +0.001 from removing the smearing and −0.029 from the dipolar fields between the atoms (without a sample's shape). Half the change in each element's spin–orbit energy is Ca −0.002, Mn +0.059, B +0.000. That splits what two elements cause together equally between them, and would add up to the first part if second order were exact.", "Orbital moments are means over a site's atoms, projected on orthogonalised (Löwdin) atomic orbitals, in second variation, and positive where parallel to the atom's spin.", "The dipolar part is summed over the spin density of the run without spin–orbit coupling. It leaves out each atom's field on itself, taking an atom to be all the points that lie nearest to it. With touching spheres as the atoms, it would be −0.032 meV per magnetic atom, in place of −0.029.", "In its projected form, r²SCAN sees the spin density only along the direction that is being tested, so a tilt of the spins away from that direction has no exchange field.", "The finest k-mesh has 1,728 points. The directions' energies are summed on it by tetrahedra, which have no smearing but converge more slowly with the k-mesh. The density, the spin and orbital moments and the elements' shares have a Gaussian smearing of 0.1 eV. The PAW data and the cutoff, of 528 eV, are the defaults of the DFT code."]}, "run_times": {"this_property": ["r²SCAN single point (18 atoms, 216 k-points, spin-polarised): 14 s on 4 vCPUs (Intel Xeon).", "NumPy and SciPy, dipolar sum over the spin density: 6 s on 4 vCPUs (Intel Xeon).", "r²SCAN single point with force-theorem magnetic anisotropy, continued from the converged state (18 atoms, 216 k-points, 1,728-point k-mesh for the non-self-consistent bands, spin-polarised): 5.0 min on 4 vCPUs (Intel Xeon).", "Together these used 21 vCPU-minutes."]}}